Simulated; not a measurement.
{"formula": "Ca2Ag2Sn", "space_group": "C2/c", "property": "optical response and colour of a metal", "method": {"name": "r²SCAN", "program": "dft", "known_error": "In our tests on 21 metals, its reflectance near 633 nm missed the measured one by 4 percentage points in the median, but by 19 to 28 in copper, TiN and AuAl₂, and in an earlier test by 38 in VN."}, "notes": ["The spectrum is that of independent particles, without local fields or spin–orbit coupling. The free electrons' damping isn't calculated, but taken as 0.1 eV. The transitions between bands are smeared by 0.1 eV, and their lifetimes, which would smooth peaks and dips, are left out.", "A reflectance is a flat surface's at normal incidence, and the colour is that of its mirror reflection in daylight. They and ε are means over polarisations. The film is free-standing and has that mean ε, and the sunlight is AM1.5G. The sphere is far smaller than the wavelength, and a value for a range is a mean over photon energy.", "r²SCAN puts the filled d bands of Ag too high, so any transitions from them begin too low, in a true metal by some tenths of an eV.", "The lowest plasmon is taken as the first energy at which ε₁ rises through zero with an ε₂ under 2, or under 5 if that zero is sharp. The strongest peak of energy loss can lie far higher. Over 8 eV ε₁ often grazes zero, so the plasmon can be many eV wide, and another zero could have counted. Its energy hasn't been tested against measurement."], "values": {"unscreened_plasma_energy_of_free_electrons_eV": 2.19, "least_unscreened_plasma_energy_over_polarisations_eV": 1.87, "polarisation_of_plasmon_and_onset": "in the direction in which the crystal conducts best", "lowest_plasmon_eV": 10.59, "interband_onset_eV": null, "reflectance_percent": {"450 nm": 59, "550 nm": 61, "633 nm": 61, "650 nm": 61}, "permittivity_at_633_nm": {"ε1": -7.1, "ε2": 19}, "interband_ε2": {"0.5 eV": 30, "0.75 eV": 39, "1 eV": 46, "1.25 eV": 41, "1.5 eV": 29, "2 eV": 19, "3 eV": 6.7, "5 eV": 4.4}, "plasmonic_quality_−ε1/ε2_at_633_nm": 0.37, "colour_CIELAB": {"L*": 82, "a*": 0, "b*": 2, "C*": 2}, "sunlight_absorbed_by_an_opaque_piece_percent": 39, "daylight_through_a_10_nm_film_percent": 27, "width_of_hyperbolic_range_eV": 0.0, "absorption_of_a_small_sphere_in_water_um2_per_um3": {"400 to 700 nm": 24, "700 to 1350 nm": 4.4}, "mean_interband_ε2_from_800_to_2500_nm": 39}, "structure": {"cell": {"a": 10.312, "b": 5.849, "c": 8.526, "beta": 105.87}, "sites": [["Ca", "8f", 0.1536, 0.1446, 0.1501], ["Ag", "8f", 0.1333, 0.366, 0.4933], ["Sn", "4e", 0, 0.6914, 0.25]], "relaxed_in": "r²SCAN", "starting_structure": "a calculated one from the Open Quantum Materials Database"}, "ground_state": {"method": "r²SCAN", "program": "dft", "energy_above_hull_meV_per_atom": 7, "magnetic_order": "none"}, "notes_on_the_results": {"notes": ["The free electrons' plasma energy is 2.19 eV (2.6 at 36° from a, 2.1 at 52° from c and 1.9 along b). The plasmon is given for light polarised in the direction in which the crystal conducts best. That polarisation's ε₁ first rises through zero at 0.41 eV, but with an ε₂ of 37 that is too damped to count as a plasmon. The lowest zero that is sharp, or has little loss, is the plasmon at 10.59 eV.", "Up to 8 eV, the mean ε₂ of the transitions between bands has a local peak of 47 at 1.0 eV. For light polarised in the direction in which the crystal conducts best, the ε₂ of the transitions between bands is already over 1 at 0.3 eV, the lowest energy that is looked at, so no onset is given. A clear window, in which it stays under 1 just above the plasmon, is looked for only where the plasmon lies under 5 eV.", "At 633 nm, by axis, ε is −11 + 25i at 26° from c, −6.8 + 15i at 42° from a and −3.1 + 18i along b. Depending on the polarisation, the reflectance runs from 55 to 67%, a contrast of 11 points by the unrounded values.", "The absorption of a small sphere of it in water has no strong, clear peak between 0.5 and 5 eV, but rises to 101 μm² per μm³ by 5 eV. The sphere's plasmon needs ε₁ near −3.5 and a small ε₂.", "From 3.35 eV to 3.80 eV, ε₁ is negative for one polarisation and positive for another, and that is the widest of several such stretches. But to count as hyperbolic it has to be larger in size than ε₂ in both, and no such range is 0.05 eV wide. Within that stretch it comes nearest at 3.56 eV, where ε is −2.8 + 5.4i at 3° from a and 1.7 + 6.3i nearly perpendicular to the ab plane."]}, "run_times": {"this_property": ["r²SCAN single point with independent-particle optics (10 atoms, 240 k-points, 162 bands, k·p interpolation between the k-points): 64 s on 16 vCPUs (AMD EPYC)."]}}